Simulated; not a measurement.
{"formula": "CuC6O4N8H4", "space_group": "P-1", "property": "lattice thermal conductivity", "of": {"temperature_K": 300}, "method": {"name": "the phonons' Boltzmann equation with three-phonon, four-phonon and isotope scattering but none by spins, and wave-like tunnelling between branches, on forces from r²SCAN+rVV10", "program": "The DFT code, phono3py 4.13 and FourPhonon 1.3, with our own scripts for the force constants", "known_error": "In our tests near 300 K, some in PBEsol, crystals that were too anharmonic for this method or had imaginary modes came out at 0.3 to 4 times the measured value."}, "notes": ["The forces are those of the antiferromagnetic state that was calculated, at 0 K. Heat that the spins carry is left out, and so is their scattering of phonons. That scattering would lower the lattice's part, above all where the spins are disordered. In our test at 300 K, MnF₂, MnO and MnTe, and NiO and Fe₂O₃ with a U, came out at 0.7 to 1.4 times their measured conductivities, but Cr₂O₃ at 3.4 times.", "An element's sites are numbered in the order in which the structure lists them.", "Wavevectors q are in the reciprocal axes of the conventional cell.", "The remaining notes are on the crystal's structure and ground state.", "Without a U, the gap in r²SCAN+rVV10 of a compound with moments on an open d shell can be several times too narrow.", "r²SCAN+rVV10 can choose the wrong magnetic order, or give one to a crystal that really has none."], "caution": "Some of these results are doubtful; see the notes after them.", "structure": {"cell": {"a": 6.283, "b": 6.791, "c": 6.766, "alpha": 111.32, "beta": 102.53, "gamma": 104.42}, "sites": [["Cu", "1a", 0, 0, 0], ["C", "2i", 0.1714, 0.4228, 0.9679], ["C", "2i", 0.1738, 0.6256, 0.9633], ["C", "2i", 0.2136, 0.867, 0.6295], ["O", "2i", 0.3999, 0.3163, 0.5746], ["O", "2i", 0.4053, 0.169, 0.2316], ["N", "2i", 0.0018, 0.7012, 0.995], ["N", "2i", 0.1218, 0.9454, 0.7534], ["N", "2i", 0.2982, 0.7786, 0.4745], ["N", "2i", 0.4926, 0.236, 0.44], ["H", "2i", 0.3082, 0.3584, 0.939], ["H", "2i", 0.316, 0.7276, 0.9355]], "relaxed_in": "r²SCAN+rVV10", "starting_structure": "a measured one from the Crystallography Open Database"}, "values": {"conductivity_W_per_m_K": null}, "ground_state": {"method": "r²SCAN+rVV10", "program": "dft", "energy_above_hull_meV_per_atom": 574, "magnetic_order": "antiferromagnetic"}, "notes_on_the_results": {"notes": ["The conductivity isn't settled, since the calculation gives its phonons a mean width of 17.7% of their frequencies, counting none as over 100%, which is too wide for the method, whose limit is 8%. That width may be the method's error, since the crystal has stiff bonds, with phonons up to 3233 cm⁻¹, and where such bonds swing, as in a molecular ion, this method can overstate four-phonon scattering. Without four-phonon scattering, whose calculated rates are unsure once they are so high, the mean width would be 2.9%. The fitted force constants give no imaginary phonon.", "Much of the heat would pass by tunnelling between modes, which this method overestimates in a crystal of weakly bound layers, chains or molecules. The solution itself came to 1.02 W/(m K), as a mean over directions. That and the figures below may be far off, and count as no values. In our tests, crystals that were too anharmonic mostly came out at 0.4 to 0.9 times their measured conductivities, but CuI at 4 times. The force constants were fitted to the forces in 70 randomly displaced supercells, with Born charges found by perturbation theory with PBEsol+U, on the crystal as relaxed in that, with a U of 7 eV on Cu.", "By direction, the solution came to 1.18 W/(m K) along a, 1.26 along b and 0.90 along c, and its principal values are 0.60, 1.08 and 1.39. The lowest lies 27° from the normal to a and b. The lowest isn't settled, since much of it is tunnelling between modes, which this method overestimates across weakly bound layers or chains.", "The heat capacity is 1.90 MJ/(m³ K). In displacements as large as classical thermal motion's, the cubic forces are 13% of the harmonic ones. The strongest bonds set that figure, which says little of a loosely held atom. Over all the modes, most of which carry little heat, the phonons' widths are on average 17.7% of their frequencies, and would be 2.9% without four-phonon scattering. Four-phonon collisions make 52% of the scattering of those that carry the heat.", "Half of the heat is carried by phonons below 43 cm⁻¹, and nine tenths below 180, in a spectrum that reaches 3233 and whose widest gap runs from 2286 to 3188. Half is carried by free paths of over 4.4 nm, in modes that hold 0.93% of the heat capacity. Half is carried by phonons that are faster than 2.3 km/s, and half by those that live longer than 1.7 ps. These medians follow whichever modes still carry the heat, so more scattering can raise them.", "By frequency, in steps of 50 cm⁻¹ from zero, the shares of the heat are 57, 25, 6, 3, 3 and 3%, with 4% above 300. By branch, counted from the lowest at each wavevector, the first 6 carry 26, 28, 19, 7, 1 and 1%, and the other 63 together 18%.", "These are the 8 modes with the largest shares of the heat on this mesh of 343 wavevectors, each with its number of equivalent wavevectors, its frequency, speed and lifetime, and their joint share: branch 2 at q = (0, 1/7, −1/7), ×2, 23 cm⁻¹, 3.1 km/s, 11 ps, 4.4%; branch 2 at q = (0, 1/7, 0), ×2, 18 cm⁻¹, 3.0 km/s, 11 ps, 4.1%; branch 3 at q = (0, 0, 1/7), ×2, 33 cm⁻¹, 3.9 km/s, 3.9 ps, 2.4%; branch 1 at q = (0, 1/7, −1/7), ×2, 19 cm⁻¹, 2.8 km/s, 6.3 ps, 2.0%; branch 3 at q = (1/7, 0, −1/7), ×2, 43 cm⁻¹, 4.1 km/s, 2.8 ps, 2.0%; branch 1 at q = (1/7, 0, 0), ×2, 16 cm⁻¹, 2.0 km/s, 10 ps, 1.8%; branch 2 at q = (1/7, −1/7, 0), ×2, 30 cm⁻¹, 2.9 km/s, 4.7 ps, 1.7%; branch 3 at q = (1/7, 0, 0), ×2, 33 cm⁻¹, 4.1 km/s, 2.4 ps, 1.7%. The modes nearest Γ also stand for the longer waves that the mesh misses, so their shares, and those of the lowest frequencies, depend on the mesh. The four-phonon rates are sampled at random, so the lifetime and share of a mode that is scattered mostly that way can be far off.", "It would be 78% higher without four-phonon scattering, the same with one isotope of each element, and the same by relaxation times, which treat every collision as resisting the flow. Tunnelling between modes gives 59% of it, or 0.60 W/(m K), which is left out of the shares of the heat above. Our own correction for the longest sound waves, which phono3py's mesh samples poorly, gives 7% of the conductivity. In grains of 100 nm, whose walls scatter every phonon, it is 0.99 W/(m K), or 97% as much. That includes 0.60 W/(m K) of tunnelling, which was calculated again with the walls' scattering added to the modes' widths. Of the heat in those grains, tunnelling aside, half is carried below 46 cm⁻¹ and nine tenths below 214, and the lowest three branches carry 71%. Tunnelling isn't calculated again for the mean values without four-phonon scattering and with one isotope of each element, but is held at 0.60 W/(m K).", "By the fitted force constants, the lowest optical mode at Γ is 74 cm⁻¹, moving the atoms mostly along b, with 41% of its kinetic energy on N (18% on N3 and 11% on N4), 31% on O (30% on O1), 16% on Cu and 10% on C; and the lowest mode of the waves that double the cell, at q = (0, 0, 1/2), is 32 cm⁻¹, moving the atoms mostly along b, with 33% of its kinetic energy on Cu, 28% on N (14% on N1 and 14% on N2) and 27% on C (12% on C2 and 12% on C1). Under 40 cm⁻¹ the fit can be off by tens of cm⁻¹, and can hide a weak instability. A mode can be low because its atoms are heavy, so these shares needn't show which atom is held most loosely.", "At 300 K its phonons are strongly damped. Heat then also shifts their frequencies, which is left out, and can change the value by a third or more. The widths and the four-phonon share may be too high, and the conductivity too low, since the crystal has stiff bonds, with phonons up to 3233 cm⁻¹, and where such bonds swing, as in a molecular ion, this method can overstate four-phonon scattering. Hydrogen's zero-point motion is large, and its effect on the force constants is left out. In our test, r²SCAN gave LiH 1.5 times its measured conductivity, and NaH 3 times a pressed pellet's.", "A separate calculation of its harmonic spectrum, by frozen waves, found no imaginary mode at its own wavevectors."]}, "run_times": {"this_property": ["Drawing of randomly displaced supercells: 7 s on 4 vCPUs (AMD EPYC).", "r²SCAN+rVV10 single point, 74 runs (spin-polarised): from 32 s (138 atoms, 6 k-points) to 2.2 min (230 atoms, 8 k-points) on 16 vCPUs (AMD EPYC), summing to 76 min.", "PBEsol+U single point, 2 runs (46 atoms, 24 k-points, spin-polarised): 10 to 13 s each on 16 vCPUs (AMD EPYC).", "PBEsol+U search for the lowest filling of the orbitals (46 atoms, 9 k-points, spin-polarised, light settings): 24 s on 4 vCPUs (AMD EPYC).", "PBEsol+U relaxation, 2 runs (46 atoms, spin-polarised): 44 s (80 k-points, 2 steps) and 46 s (24 k-points, 15 steps) on 16 vCPUs (AMD EPYC).", "PBEsol+U single point with band energies, 3 runs (46 atoms, 80 k-points, spin-polarised): from 32 s (bands at 15 k-points) to 56 s (bands at 110 k-points) on 16 vCPUs (AMD EPYC), summing to 2.3 min.", "PBEsol+U DFPT permittivity and Born charges with their ground state (46 atoms, 32 k-points, further k-points of its own for the field's response, spin-polarised): 2.4 min on 16 vCPUs (AMD EPYC).", "phono3py and FourPhonon, phonon Boltzmann transport with three-phonon scattering and randomly sampled four-phonon processes, after a fit of force constants to given forces (23 atoms, 343 three-phonon q-points): 18 min on 16 vCPUs (AMD EPYC).", "Together these used 27 vCPU-hours."]}}